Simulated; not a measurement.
{"material": "amorphous Si₅₆Al₄₄ oxide", "nominal_atomic_percent": {"Al": 15.83, "O": 64.03, "Si": 20.14}, "how_its_cells_were_made": "The learned potential PET-MAD-S 1.6 cooled 6 melts of about 101 atoms (starting temperature 3900 to 4300 K) at 86 to 95 K/ps, with its pressure corrected to DFT's, to 45% of their starting temperature, and then to 300 K in a few ps. VASP, in r²SCAN+rVV10 without spin, then relaxed each glass's atoms and volume at 0 K. Springs kept the hot anions from pairing. So fast a quench leaves more disorder than a real glass has, and the composition may really crystallise or unmix.", "cell": "Number 5 of 6. One cell's values scatter about the glass's.", "atoms_in_the_cell": {"Al": 16, "O": 64, "Si": 20}, "structure": {"method": "A learned potential's quench, last relaxed in r²SCAN+rVV10 by our DFT code.", "cubic_cell_side_angstrom": 10.885, "positions_angstrom": {"Al": [[6.67, 2.65, 9.02], [4.12, 7.02, 5.51], [9.74, 4.14, 7.62], [1.07, 10.84, 0.75], [6.69, 0.91, 0.72], [7.9, 3.38, 5.17], [0.04, 3.25, 4.98], [7.08, 6.48, 4.91], [5.73, 1.65, 6.36], [3.48, 9.0, 7.62], [0.75, 0.37, 3.68], [1.4, 9.79, 5.97], [5.69, 4.2, 0.9], [2.21, 4.43, 6.6], [6.41, 7.68, 7.62], [9.2, 10.52, 1.64]], "O": [[3.3, 7.18, 0.7], [4.03, 4.56, 0.87], [9.32, 3.23, 6.11], [8.7, 9.96, 5.76], [2.25, 1.18, 1.08], [1.08, 0.45, 6.64], [2.27, 5.5, 2.54], [3.9, 3.97, 6.61], [6.74, 8.0, 4.26], [8.39, 5.43, 10.52], [2.63, 2.01, 8.13], [7.23, 0.94, 6.74], [4.01, 10.6, 8.09], [4.16, 7.71, 3.95], [5.66, 8.56, 1.99], [8.36, 1.2, 1.67], [9.99, 5.66, 6.77], [7.67, 2.25, 3.93], [4.34, 1.18, 5.51], [6.6, 5.53, 1.56], [2.91, 9.86, 0.35], [5.52, 5.8, 5.49], [9.06, 6.3, 2.17], [9.57, 7.63, 4.94], [3.12, 8.24, 9.16], [4.2, 4.25, 3.96], [6.58, 6.41, 8.79], [7.64, 7.7, 0.44], [2.0, 5.3, 8.07], [5.09, 10.13, 4.04], [0.45, 9.67, 9.1], [2.47, 0.16, 3.88], [0.76, 3.15, 6.85], [8.84, 3.78, 2.12], [5.28, 8.79, 10.47], [1.78, 3.87, 4.81], [0.15, 1.43, 8.85], [9.0, 10.74, 8.33], [10.24, 0.0, 10.87], [4.06, 1.34, 10.16], [10.84, 1.77, 4.14], [7.11, 1.39, 10.02], [5.07, 0.41, 1.34], [6.45, 2.72, 1.55], [7.46, 10.12, 0.73], [7.91, 3.96, 8.33], [3.17, 9.63, 5.82], [6.95, 9.3, 7.68], [2.71, 5.98, 5.31], [10.45, 4.67, 4.0], [1.67, 5.23, 10.79], [0.51, 7.01, 9.34], [7.92, 5.05, 4.3], [1.59, 8.48, 7.16], [8.91, 9.56, 3.1], [6.16, 4.09, 10.02], [0.15, 10.59, 2.17], [9.92, 8.17, 7.52], [7.71, 6.93, 6.52], [5.27, 2.09, 8.03], [0.19, 9.75, 4.68], [4.72, 7.82, 6.97], [6.21, 3.31, 5.75], [10.63, 4.41, 9.1]], "Si": [[1.15, 1.72, 7.59], [10.29, 0.03, 9.23], [4.9, 4.27, 5.43], [7.94, 10.43, 7.12], [3.96, 1.22, 8.58], [0.45, 8.23, 8.34], [5.43, 8.62, 3.56], [9.47, 9.24, 4.55], [7.3, 5.13, 9.38], [2.68, 4.93, 3.98], [3.67, 8.44, 10.63], [9.2, 5.0, 3.13], [3.79, 10.77, 4.75], [7.93, 6.22, 0.99], [3.66, 0.53, 0.61], [2.84, 5.62, 0.97], [6.5, 8.81, 0.67], [7.87, 2.54, 2.39], [0.99, 5.42, 9.32], [9.37, 7.07, 6.47]]}}, "density": {"method": "The volume that VASP's r²SCAN+rVV10 gave after the learned potential's quench.", "known_error": "It was 4% from the measured density (root mean square) in 45 oxide glasses and dense films.", "g_per_cm3": 2.6}, "thermal_conductivity": {"method": "Calculated by the harmonic theory of Allen and Feldman, in r²SCAN+rVV10 without spin, by our plane-wave PAW DFT code. That relaxed the cell's atoms again at its volume, to 0.003 eV/Å, and found its force constants by perturbation theory, at 500 eV and Γ. They were interpolated to 4×4×4 wavevectors, with the long-ranged forces of the Born charges. A mode's diffusivity sums its couplings to the others by the heat flux, and we gave that sum's delta function a Gaussian's standard deviation of 1.5 meV, which is four spacings of the lower half of the modes. The modes have Bose–Einstein statistics, and the structure is frozen at every temperature. Anharmonicity, the long free paths of sound waves, any electrons' heat and a film's interfaces are left out.", "known_error": "It usually reads low, and it failed its check on films. For about 55 bulk oxide glasses at room temperature, it gave a median 0.8 of the measured value, and 0.65 to 1.1 for eight in ten. About a quarter of those were measured as diffusivities, which we multiplied by our own heat capacities. For 19 oxide and nitride films the median was 0.8 too, but that range was 0.5 to 1.6, and it predicted the changes between one laboratory's films no better than assuming none. In–Zn and In–Ga–Zn oxides read 0.45 to 0.75, and no oxide of Hf or Zr could be checked. Other temperatures are nearly unchecked, and the cold values can be much lower still, as Si₃N₄'s was at 100 K.", "at_300_k_w_per_m_k": 0.978, "along_x_y_and_z_at_300_k_w_per_m_k": [0.965, 0.979, 0.99], "by_temperature_w_per_m_k": {"100 K": 0.451, "150 K": 0.651, "200 K": 0.795, "250 K": 0.9, "300 K": 0.978, "400 K": 1.08, "500 K": 1.15, "600 K": 1.19}}, "dielectric_response": {"method": "Perturbation theory in r²SCAN+rVV10 by our DFT code, on a shifted 2×2×2 mesh, with the ions' part from the harmonic modes at Γ. One soft mode can dominate that part in a cell.", "known_error": "These weren't themselves checked against measurements. In 356 oxide cells both constants were a median 2% above those of a method in VASP, whose static constant erred by about 25% against measured oxides. That one was 1.6 to 1.8 times too high for five of nine films with much La or Zr, and only 0.4 to 0.6 of the four highest measured constants, those of Nb₂O₅, SrTa₂O₆, LaLuO₃ and a bismuth borate.", "electronic_dielectric_constant": 2.42, "static_dielectric_constant": 6.05, "mean_born_charges_e": {"Al": 2.74, "O": -1.67, "Si": 3.16}}, "run_times": ["r²SCAN+rVV10 relaxation, perturbation theory with a field and Allen–Feldman sums in our DFT code (100 atoms): 321 s on 16 vCPUs (AMD EPYC)."]}